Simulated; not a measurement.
{"formula": "Pb2HgI4", "space_group": "R-3m", "property": "band gap", "method": {"name": "HSE06, without phonons or spin–orbit coupling, but for the values that name the coupling", "program": "dft", "known_error": "In our tests on ten halides of Tl or Pb, HSE06 without spin–orbit coupling missed the measured gap by 0.3 eV on average, either way."}, "notes": ["The change that spin–orbit coupling makes to the gap is from HSE06 made self-consistent with it.", "In our tests on five halides of Tl or Pb, HSE06's gap with the coupling was 0.4 to 1.0 eV narrower than the measured one.", "Coordinates of k are in the reciprocal axes of the conventional cell."], "values": {"band_gap_eV": 2.48, "gap_type": "direct", "valence_top_at": "zone-boundary point k = (0, 0, 1.5)", "conduction_bottom_at": "zone-boundary point k = (0, 0, 1.5)", "least_direct_gap_eV": 2.48, "band_gap_with_spin_orbit_eV": 1.7, "least_direct_gap_with_spin_orbit_eV": 1.7}, "structure": {"cell": {"a": 4.531, "c": 49.687}, "sites": [["Pb", "6c", 0, 0, 0.4286], ["Hg", "3a", 0, 0, 0], ["I", "6c", 0, 0, 0.1335], ["I", "6c", 0, 0, 0.2763]], "relaxed_in": "r²SCAN+rVV10", "starting_structure": "a calculated one from the Alexandria database"}, "ground_state": {"method": "r²SCAN+rVV10", "program": "dft", "energy_above_hull_meV_per_atom": 57, "band_gap_eV": 2.2, "band_gap_with_spin_orbit_eV": 1.44, "magnetic_order": "none"}, "run_times": {"this_property": ["HSE06 single point with band energies, 2 runs (7 atoms): 20 s (16 k-points, bands at 1 k-point) and 31 s (49 k-points, bands at 3 k-points) on 16 vCPUs (Intel Xeon).", "HSE06+SOC single point with band energies (7 atoms, 16 k-points, bands at 1 k-point): 77 s on 16 vCPUs (Intel Xeon).", "Together these used 34 vCPU-minutes."]}}